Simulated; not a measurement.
{"formula": "CoNi2Cu", "space_group": "Pmmm", "property": "orbital make-up of the electronic states", "method": {"name": "r²SCAN, with Löwdin's projections of the states", "program": "our DFT code", "known_error": "In our tests on 61 crystals, our DFT code and VASP agreed within 0.05 eV on a centre and 1 point on a share nine times in ten, but another choice of orbitals often changes a share by 10 to 60% of itself, and typically moves a centre by 0.1 eV, or by 0.3 for an early metal's d and 0.7 for a metal's p."}, "notes": ["Our DFT code projects the states on free atoms' orbitals, made orthogonal by Löwdin's method, and our own script averages over energy, so counts and shares are approximate.", "A shell's centre is the mean energy of the middle 80% of its filled states, over all its element's atoms, and its marks are the means around their 10% and 90% points. Its count includes its share of the bonds, so a formally empty shell has one too.", "Energies are from the Fermi level, and states are counted down to −12 eV. A shell may have gaps between its marks, so its centre is a mean and needn't be a level. Weight in a distant band can pull a mark far out, and the centre too.", "Densities of states are of both spins, and are converged to about 5%, except beside narrow peaks and in dips. Those at the Fermi level are averaged over about 0.1 eV, so beside a steep edge they take in its tail.", "The rest of the states lies in shells that aren't named, such as most elements' outer s, or in no orbital, as between the atoms. Most metals' empty p shells aren't projected on, so their neighbours' counts and shares take in part of that weight.", "The remaining notes are on the crystal's structure and ground state.", "r²SCAN puts the magnetic metals Cr, Fe and Co too low in energy beside many of their compounds, so one that has been made can seem unstable, most of all where that element is among its competing phases.", "r²SCAN can give a metal moments that are too large, or that the real one lacks, and can choose the wrong order."], "caution": "The crystal's structure or ground state is in some doubt; see the notes after the results.", "structure": {"cell": {"a": 2.482, "b": 3.48, "c": 5.001}, "sites": [["Co", "1a", 0, 0, 0], ["Ni", "2t", 0.5, 0.5, 0.2449], ["Cu", "1c", 0, 0, 0.5]], "relaxed_in": "r²SCAN", "starting_structure": "a calculated one from the Alexandria database"}, "values": {"filled_shells": {"Co 3d": {"electrons_per_atom": 7.7, "centre_eV": -3.07, "lower_mark_eV": -5.1, "upper_mark_eV": -0.9}, "Ni 3d": {"electrons_per_atom": 8.8, "centre_eV": -2.17, "lower_mark_eV": -4.3, "upper_mark_eV": -0.8}, "Cu 3d": {"electrons_per_atom": 9.7, "centre_eV": -3.18, "lower_mark_eV": -4.7, "upper_mark_eV": -1.5}}, "states_at_the_fermi_level_per_eV_per_atom": 0.7, "mean_states_per_eV_per_atom_in_ranges_from_the_fermi_level": {"−1.5 to 0 eV": 1.51, "−0.3 to 0 eV": 0.7, "0 to 0.3 eV": 0.8, "0 to 1.5 eV": 0.71}, "shares_at_the_fermi_level_percent": {"Ni 3d": 42, "Co 3d": 36, "Cu 3d": 7, "the rest": 15}, "states_at_the_fermi_level_per_eV_per_atom_of_its_element": {"Co 3d": 1.01, "Ni 3d": 0.59, "Cu 3d": 0.2}}, "ground_state": {"method": "r²SCAN", "program": "our DFT code", "energy_above_hull_meV_per_atom": 55, "magnetic_order": "ferromagnetic"}, "notes_on_the_results": {"notes": ["Within 1.5 eV of the Fermi level the density of states, per eV and atom and averaged over about 0.1 eV, is highest (2.74) at −1.30 eV. Within 1.5 eV of the Fermi level it is lowest (0.32) at the upper end of that range.", "The remaining notes are on the crystal's structure and ground state.", "Another structure of this formula, one from Alexandria in space group R-3m, lies 17 meV per atom below the crystal."]}, "run_times": {"this_property": ["Our DFT code, r²SCAN single point with density of states (4 atoms, 980 k-points, 6,422-point k-mesh for the density of states, spin-polarised): 47 s on 16 vCPUs (Intel Xeon)."]}}